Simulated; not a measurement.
{"film": "Al3Ta", "face": "Al₃Ta(110)", "precursor": "Ta((CH3)3CN)(N(CH3)2)3", "co_reactants": ["Al(CH3)3"], "about": "A calculated cycle of thermal atomic layer deposition (ALD), in growth on one face of the film itself, so it says nothing of nucleation on another material. Its values are calculated, and use a measurement only where they say so. The precursor and the process may never have been tried, and volatility wasn't calculated. * marks an adsorbed species, (g) a gas and (s) a solid. Formulas show which atoms are joined, and no multiple bonds.", "caveat": "In rev-vdW-DF2's tests of this slab with Cl, CO and an adatom, a finer k-mesh than the energies' moved an energy of adsorption by up to 0.01 eV (0.7%), a wider cell (where the site was the same) by 0.01 eV (0.6%), and more held layers by 0.04 eV (2.3%), where the percentages are of those energies' mean size.", "series": ["Thermal ALD on Al₃Ta(110) with Al(CH3)3, in which the metal's precursor changes", "Thermal ALD on Al₃Ta(110) from Ta((CH3)3CN)(N(CH3)2)3, in which the co-reactant changes", "Thermal ALD from Ta((CH3)3CN)(N(CH3)2)3 and Al(CH3)3, in which the film or its face changes"], "conditions": "Ta((CH3)3CN)(N(CH3)2)3 at 10 Pa for 2 s, then Al(CH3)3 at 100 Pa for 10 s, each followed by 5 s in vacuum. Single Al(CH3)3 units are in equilibrium with larger molecules, which are taken to land as such units with no barrier.", "method": {"slab": "The slab was cut from the crystal at rev-vdW-DF2's lattice (a = 3.846, c = 8.550 Å), and is 8.1 Å thick, with its lowest 57% of atoms held and Al outermost. In rev-vdW-DF2 it had the lowest surface energy of 23 endings of 9 low-index faces that aren't polar, each in its smallest cell, at chemical potentials midway between those of the film's equilibria with its two neighbouring solids.", "dft": "Plane-wave PAW DFT in our DFT code. Each adsorbed fragment and each step was calculated alone on a slab about 11 to 14 Å wide. Learned potentials proposed poses and paths, and rev-vdW-DF2 gave the structures and the adsorbates' harmonic vibrations. r²SCAN+rVV10, optB88-vdW and RPBE are single points on those. optB88-vdW is close kin to rev-vdW-DF2, so their agreement shows little. RPBE has no dispersion, and can leave a molecule unbound on those structures, which acts as a false barrier to its landing, so its kinetics means little for bulky precursors.", "network": "The steps were listed by rule: the loss of each ligand, the scissions of small fragments, chosen transfers of H and of ligands, and the ways to volatile products. A step outside that list may be faster. A metal complex or silane that any of our cycles doses is taken only in the pose in which it lands, even where a step makes it on the face. Some have a form that is lower by 0.2 to about 2 eV, so such a step can be far too slow. A larger ligand breaks down only by the one or two routes that a rough search with the learned potential PET-MAD found easiest, and takes H in one order. That choice matters: for one Ru precursor, adding other cycles' carbon fragments cut the growth 7 to 600 times, and the precursor's own deposition thousands of times. The co-reactant by itself runs on all this cycle's steps, which depend on the precursor's ligands, so its own deposit, and whether growth counts as self-limited, can differ greatly between cycles on one face.", "rates": "Harmonic transition-state theory, on the adsorbates' own modes less a saddle's lowest, with those under 50 cm⁻¹ raised to that, and ideal gases with their full entropy. There's no tunnelling, and equivalent paths count once. Diffusion and a molecule's landing in its adsorbed state are assumed to have no barrier. An atom joins or leaves a solid, with no barrier, as a bare adatom. On a flat face a lone one usually lies well above the solid, so the last ligand may leave more easily at a real step or island. A metal atom can also do so with one of the face's O, as at a kink, and in a further run with one halogen. Either can give etching, which may or may not be real. Where DFT's layers of a compound film's own elements, or of Al or Zn, gather into islands, atoms also pass straight between those and the solids, which can speed etching as well as growth, though a step's values are a lone adatom's. Other atoms first have to leave theirs.", "simulation": "Our own mean-field rate equations, with 15 sites a nm² and nothing fitted to measurements, ran from the clean face for up to 100 cycles. Residues can go on building up for thousands, so even a growth that isn't marked as still changing may later fall, or stop. By-products never return, one with a metal, Si or B but no C or H leaves no faster than its vapour pressure in that functional allows (where it isn't also a reactant, and the calculated solids and 100 Pa of O2 can make it up; RPBE's is often many powers of ten above the others', and can give false etching), and the face keeps its structure. In a cycle, residues stay on top and block the face, and a solid that their chemical potentials favour is only noted. The precursor was also run by itself, on the steps that all its cycles on this face share, and once more with its metal's carbides, nitrides, oxides and phosphides free to grow and one atomic layer of the film within reach. Any carbon of its own can also become graphite, with no barrier, in a third such run, and in no other. In those three its own O, and its N except on a nitride, are crowded as its other fragments are. No other solid has a surface of its own, so the model can miss the growth of an oxide that ends a real window. The cycles ended sooner only where they repeated exactly, or were very slow to integrate. Any others are marked as still changing if their deposit varied by over 5% plus 0.005 atoms a nm² in the last 30, unless they swing. A swing's mean can depend on the time steps. The metal and each calculated compound of the film's two elements can grow, with no barrier to nucleation or to mixing, though a bare metal atom reaches a compound only through its pure solid, and one atomic layer of the earlier film can react in each cycle, or in the whole of a reactant's run by itself. Many windows rest on that depth. Bare foreign adatoms that are under 1e-20 a site name no solid, unless the face also holds islands of them, or bare carbon chains.", "crowding": "A fragment's binding weakens as in DFT's layers of it, or of one with the same two or more atoms other than H, and steeply beyond the densest, which a small cell can make too sharp for a large ligand. Any other, and NH3, is raised by the layer's spreading pressure times its van der Waals footprint, and if it's volatile by at most its binding. Any attraction in DFT's layers is left out, unless single atoms gather into islands. A gas with a calculated vapour pressure counts as volatile above 1e-4 Pa, a sharp switch that can itself start or stop the growth. Only this cycle's own layers lend their curves, so another cycle on this face may crowd the same fragment differently. A molecule that may lie on top of the layer takes almost no room, so one that evaporates slowly can pile up past a layer. A metal complex's saddle is raised as its reactants are, and any other by the mean of its two sides. There are no hydrogen bonds between unlike species, so NH3 and H2O are hindered too much. In 5678 of our rev-vdW-DF2 calculations of a fragment or a saddle in a layer of another, made after this rule was chosen, the mean rise was 0.52 eV, and 0.80 eV by this rule, whose mean error was 0.50 eV (77% of the rises' mean size). 40% of those layers were of O, CO, Cl or F, and 75% on pure metals. A full layer can jam, since a step's products need their whole size in it, which can give a false lack of growth. Growth can be very sensitive to those sizes: making one residue 7% smaller cut one cycle's a hundredfold, and giving fragments that differ only in H their own sizes, in place of one, moved some onsets by over 200 K, in several functionals alike. The model also assumes that H crowds only H, that bare metal atoms crowd only each other, that a co-reactant's own O, N, halogen, Si, B, Al or Zn species crowd only each other (but for O beside a halide or oxide precursor), and that all the rest crowd each other. In DFT's layers those groups do crowd each other. The assumption stands in for a real layer's defects and for reactions on top of it, so the groups' amounts can add up to more than a real face holds. One further run has a single group. Where a layer was calculated in two cells, and its lone fragment binds more strongly in the wider one than in the narrower, that gain is left out, as is any smaller repulsion."}, "checks_against_measurements": ["This model missed our pass mark against published processes (70% of each outcome right, and temperatures within 50 K, better than guessing their median and 75% in order). So did an earlier version, whose cases guided its changes. It ran at its own doses, on flat faces, and is fitted to no case, but wasn't built blind to any. Growth counted, self-limited or not, at any temperature that the paper tried, unless one foreign solid stayed favoured. The figures are rev-vdW-DF2's. Its new cases are too few for a pass. Of 6 processes that grew the metal, it grew it in 3, but all of those are just old cases with one more dose. In 6 that grew an oxide or a nitride, it grew no metal, but nothing else either. For 7 precursors, its temperatures of decomposition were a mean 219 K from the published ones (42% of the absolute temperature; +162 K with its sign), or 120 K (23%; +40 K) if their carbon can become graphite, against 85 K for guessing their median. Many of the published ones are only upper bounds, and one is disputed. On the old cases, which are no test of the changes, it grew the metal in 19 of the 24 that did (RPBE in 4, and rev-vdW-DF2 in 2 if every adsorbate crowds every other), and wrongly in 3 of the 11 that didn't. It was off by 78 K (16%; +58 K) in 18 lowest reported temperatures of growth, against 47 K for guessing, and by 267 K (50%; +255 K) in 8 of decomposition, or 126 K (24%; +37 K) with graphite, against 86 K. Temperatures outside 50 to 650 °C count as those ends, and without graphite 9 of the 15 precursors didn't decompose below 650 °C. Most of the processes that grew the metal burn the ligands of Ru, Rh or Ir, and none confirms the model's growth from a chloride, or of a silicide or an aluminide.", "Against the tabulated enthalpies of 26 whole reactions of 12 precursors (halides, carbonyls and RuO₄), for each molecule of precursor, the mean absolute error was 1.57 eV (47% of the mean size) in rev-vdW-DF2, 1.59 (47%) in r²SCAN+rVV10, 1.94 (57%) in optB88-vdW and 1.76 (52%) in RPBE. Every one was too far uphill in every method, so the methods' spread doesn't show this error. VASP repeated three of them in all but RPBE, and was a further 0.05 to 0.36 eV uphill (2% to 13% of the error). In rev-vdW-DF2, 93 differences between them of over 0.3 eV (5.1 on average) were 15% off, and 95% had the right sign. So rev-vdW-DF2 missed our pass mark (0.5 eV and 15%). For 3 that burn two precursors' ligands, the mean absolute error was 5.53 eV (8.9% of the mean size) in rev-vdW-DF2, 4.46 (7.1%) in r²SCAN+rVV10, 5.67 (9.1%) in optB88-vdW and 4.88 (7.8%) in RPBE. So rev-vdW-DF2 missed our pass mark (the same).", "Against 15 barriers of small molecules on Ru, Rh, Ir and NiAl, derived from measurements (three are those of functionals that match molecular beams, one of them RPBE), the mean absolute error was 0.41 eV (46% of the mean size) in rev-vdW-DF2, 0.50 (55%) in r²SCAN+rVV10, 0.35 (39%) in optB88-vdW and 0.16 (18%) in RPBE. On average rev-vdW-DF2 put the 7 from the gas 0.56 eV (77%) too low, the 5 splittings on the surface 0.29 eV (31%) too low and the 3 recombinations 0.28 eV (22%) too high. In rev-vdW-DF2, 29 differences between them of over 0.2 eV (0.87 on average) were 58% off, and 86% had the right sign. So rev-vdW-DF2 missed our pass mark (0.2 eV and 25%, with differences under 50% off and 85% right in sign). RPBE met it. Trends between faces are barely tested. No measured case had a halogen, a precursor or a large ligand, or was on Mo or a silicide.", "Against 9 binding energies of H, O and small molecules on Ru, Rh and Ir, derived from measurements, the mean absolute error was 0.33 eV (29% of the mean size) in rev-vdW-DF2, 0.49 (43%) in r²SCAN+rVV10, 0.33 (29%) in optB88-vdW and 0.29 (25%) in RPBE. In rev-vdW-DF2, all of them were too strong. RPBE's error is mostly that of NH₃ and two alkanes, which it binds too weakly or not at all. In rev-vdW-DF2, 7 differences between them of over 0.2 eV (0.61 on average) were 25% off, and 100% had the right sign. So rev-vdW-DF2 missed our pass mark (0.2 eV and 25%, with differences under 50% off and 85% right in sign). Trends between faces are barely tested. No measured case had a halogen, a precursor or a large ligand, or was on Mo or a compound."], "this_network": {"fragments": 82, "steps": {"with a saddle": 120, "with no saddle on their lowest proposed path": 4}, "layers": 16}, "how_steps_are_given": "Each functional's list is the reaction energy and the barrier (electronic, in eV), and log10 of the rate constant per second at 200, 300 and 400 °C. All are for the bare face, and count from reactants that lie apart, so crowding changes them. A rate is the constant times each reactant's coverage, and a landing's is for one site at its dose's pressure. The bonds and the prefactor are rev-vdW-DF2's, and the prefactor goes with the electronic barrier at 300 °C. The lists of fastest steps rank only scissions, chosen transfers and desorption, and not additions or most other reverse steps, which may be faster.", "cycle": {"simulation": "rev-vdW-DF2's at 400 °C", "outcome": "the cycles deposit an excess of the co-reactant's metal, with solid C favoured; the co-reactant by itself, from the clean face, goes on depositing its own metal", "route": "A closed route for one unit of film, which doesn't run at any useful rate. It's pieced together from the commonest steps in any of that simulation's cycles, with a preference for taking up a co-reactant and for ordinary by-products.", "net": {"reaction": "Ta((CH3)3CN)(N(CH3)2)3(g) + 3 Al(CH3)3(g) → Al3Ta(s) + CH3C(CH2)CH3(g) + 3 CH3NCH2(g) + 4 C2H4(g) + HCN(g) + 7 H2(g)", "electronic energy, and free energy at 200, 300 and 400 °C with each gas at 1 bar, in eV": {"rev-vdW-DF2": [10.19, 1.73, 0.28, -1.17], "r²SCAN+rVV10": [11.34, 2.88, 1.43, -0.02], "optB88-vdW": [10.65, 2.19, 0.74, -0.71], "RPBE": [9.06, 0.59, -0.86, -2.31]}, "agreement": "The functionals disagree on the sign at 300 °C, where they differ by up to 2.29 eV, or 277% of its mean size.", "by_other_methods": {"about": "Enthalpy at 298 K, partly from measurement. The gases and the solid's free atoms are in each method, in Gaussians, with rev-vdW-DF2's vibrations. The atoms condense by their elements' measured enthalpies of sublimation (CRC Handbook, 2000), and a compound forms from its elements in rev-vdW-DF2. It has no spin–orbit coupling, whose lowering of a heavy atom would put deposition further downhill. No rate or simulation uses it. Against the tabulated enthalpies of 12 reductions of gaseous halides and oxides by H₂, the mean absolute error was 0.46 eV (20% of the mean size) in ωB97M-V, 0.55 (23%) in ωB97M(2) and 0.35 (15%) in CCSD(T). So ωB97M-V missed our pass mark (0.5 eV and 15%). On the 26 reactions by which the slabs' methods were checked, the mean absolute error was 0.72 eV (21% of the mean size) in ωB97M-V, 0.85 (25%) in ωB97M(2) and 0.32 (9.4%) in CCSD(T). On the 3 that burn ligands, the mean absolute error was 1.68 eV (2.7% of the mean size) in ωB97M-V, 1.68 (2.7%) in ωB97M(2) and 0.32 (2.1%) in CCSD(T) (on the 1 that gave a value). No scored case had Rh or Ir.", "enthalpy_at_25_°C_eV": {"CCSD(T)": 9.08, "ωB97M-V": 9.44, "ωB97M(2)": 9.9}}}, "doses": [{"dose": "Ta((CH3)3CN)(N(CH3)2)3", "sum": "Ta((CH3)3CN)(N(CH3)2)3(g) + 3 Al* → Al3Ta(s) + CH3C(CH2)CH3(g) + 3 CH3NCH2(g) + 3/2 H2(g) + NH*", "steps": [{"step": "Ta((CH3)3CN)(N(CH3)2)3(g) → Ta((CH3)3CN)(N(CH3)2)3*", "rev-vdW-DF2": [-2.58, 0.0, 3.6, 3.6, 3.5], "r²SCAN+rVV10": [-2.8, 0.0, 3.6, 3.6, 3.5], "optB88-vdW": [-2.7, 0.0, 3.6, 3.6, 3.5], "RPBE": [0.32, 0.32, -10.9, -10.1, -9.5]}, {"step": "Ta((CH3)3CN)(N(CH3)2)3* → Ta((CH3)3CN)(N(CH3)2)2* + N(CH3)2*", "rev-vdW-DF2": [-0.67, 0.63, 7.3, 8.5, 9.3], "r²SCAN+rVV10": [-0.63, 0.68, 6.8, 8.0, 8.9], "optB88-vdW": [-0.63, 0.63, 7.4, 8.5, 9.3], "RPBE": [-1.12, 0.45, 9.3, 10.1, 10.7], "bonds_at_the_saddle": "Ta–N 3.28 Å", "log10_prefactor": 14.0}, {"step": "Ta((CH3)3CN)(N(CH3)2)2* → Ta((CH3)3CN)(N(CH3)2)* + N(CH3)2*", "rev-vdW-DF2": [-0.33, 0.68, 6.2, 7.5, 8.3], "r²SCAN+rVV10": [-0.29, 0.75, 5.5, 6.8, 7.8], "optB88-vdW": [-0.33, 0.63, 6.7, 7.9, 8.6], "RPBE": [-0.49, 0.74, 5.5, 6.9, 7.8], "bonds_at_the_saddle": "Ta–N 3.29 Å", "log10_prefactor": 13.4}, {"step": "Ta((CH3)3CN)(N(CH3)2)* → Ta(N(CH3)2)* + (CH3)3CN*", "rev-vdW-DF2": [1.04, 1.75, -5.2, -2.0, 0.2], "r²SCAN+rVV10": [1.07, 1.89, -6.7, -3.3, -0.8], "optB88-vdW": [1.01, 1.72, -4.9, -1.8, 0.4], "RPBE": [0.87, 1.73, -5.0, -1.9, 0.4], "bonds_at_the_saddle": "Ta–N 3.40 Å", "log10_prefactor": 13.3}, {"step": "(CH3)3CN* → CH3C(CH2)(CH3)N* + H*", "rev-vdW-DF2": [0.88, 1.87, -5.8, -2.6, -0.4], "r²SCAN+rVV10": [1.02, 1.98, -6.9, -3.5, -1.1], "optB88-vdW": [0.87, 1.96, -6.7, -3.4, -1.0], "RPBE": [0.98, 2.02, -7.4, -3.9, -1.5], "bonds_at_the_saddle": "C–H 1.55 Å", "log10_prefactor": 13.9}, {"step": "CH3C(CH2)(CH3)N* → CH3C(CH2)CH3* + N*", "rev-vdW-DF2": [0.37, 0.74, 6.1, 7.4, 8.4], "r²SCAN+rVV10": [0.37, 0.79, 5.5, 7.0, 8.0], "optB88-vdW": [0.3, 0.69, 6.6, 7.8, 8.7], "RPBE": [0.03, 0.6, 7.5, 8.6, 9.4], "bonds_at_the_saddle": "C–N 2.31 Å", "log10_prefactor": 13.9}, {"step": "CH3C(CH2)CH3* → CH3C(CH2)CH3(g)", "rev-vdW-DF2": [0.55, 0.55, 10.7, 11.5, 12.1], "r²SCAN+rVV10": [0.59, 0.59, 10.3, 11.2, 11.8], "optB88-vdW": [0.6, 0.6, 10.1, 11.1, 11.7], "RPBE": [-0.1, 0.0, 13.0, 13.1, 13.1], "log10_prefactor": 16.4}, {"step": "Ta(N(CH3)2)* → Ta* + N(CH3)2*", "note": "Its lowest proposed path had no saddle. Any further barrier is the height of a pose on that path over the lowest one.", "rev-vdW-DF2": [0.35, 6.3, 7.4, 8.2], "r²SCAN+rVV10": [0.59, 0.75, 4.1, 5.5, 6.6], "optB88-vdW": [0.34, 6.4, 7.4, 8.2], "RPBE": [0.72, 1.01, 1.3, 3.2, 4.6], "log10_prefactor": 12.2}, {"step": "N(CH3)2* → CH3NCH2* + H*", "times": "3", "rev-vdW-DF2": [0.98, 1.4, 0.0, 2.3, 4.0], "r²SCAN+rVV10": [1.06, 1.51, -1.3, 1.3, 3.1], "optB88-vdW": [0.98, 1.36, 0.3, 2.6, 4.2], "RPBE": [1.18, 1.33, 0.6, 2.9, 4.5], "bonds_at_the_saddle": "C–H 1.99 Å", "log10_prefactor": 14.6}, {"step": "CH3NCH2* → CH3NCH2(g)", "times": "3", "rev-vdW-DF2": [1.58, 1.58, 1.8, 4.6, 6.5], "r²SCAN+rVV10": [1.65, 1.65, 1.0, 4.0, 6.0], "optB88-vdW": [1.6, 1.6, 1.6, 4.4, 6.4], "RPBE": [0.66, 0.66, 11.6, 12.7, 13.1], "log10_prefactor": 18.5}, {"step": "2 H* → H2*", "times": "3/2", "rev-vdW-DF2": [-0.18, 0.82, 4.8, 6.3, 7.4], "r²SCAN+rVV10": [-0.15, 0.85, 4.4, 6.0, 7.1], "optB88-vdW": [-0.17, 0.86, 4.4, 5.9, 7.1], "RPBE": [-0.28, 0.8, 5.0, 6.5, 7.5], "bonds_at_the_saddle": "H–H 1.22 Å", "log10_prefactor": 13.5}, {"step": "H2* → H2(g)", "times": "3/2", "rev-vdW-DF2": [0.06, 0.06, 11.6, 11.5, 11.5], "r²SCAN+rVV10": [0.05, 0.05, 11.6, 11.5, 11.5], "optB88-vdW": [0.07, 0.07, 11.5, 11.4, 11.4], "RPBE": [-0.01, 0.0, 12.3, 12.1, 12.0], "log10_prefactor": 12.0}, {"step": "H* + N* → NH*", "rev-vdW-DF2": [-0.96, 0.71, 6.0, 7.4, 8.3], "r²SCAN+rVV10": [-1.1, 0.72, 6.0, 7.3, 8.2], "optB88-vdW": [-0.91, 0.8, 5.2, 6.6, 7.7], "RPBE": [-0.99, 0.72, 6.0, 7.3, 8.2], "bonds_at_the_saddle": "N–H 1.66 Å", "log10_prefactor": 13.6}, {"step": "Ta* → Ta(s)", "reaction_energy_eV": {"rev-vdW-DF2": -2.2, "r²SCAN+rVV10": -2.41, "optB88-vdW": -2.14, "RPBE": -2.03}}, {"step": "2 Ta(s) + Al* → Ta2Al(s)", "times": "1/2", "reaction_energy_eV": {"rev-vdW-DF2": -0.96, "r²SCAN+rVV10": -1.23, "optB88-vdW": -0.92, "RPBE": -1.01}}, {"step": "1/5 Ta2Al(s) + Al* → 2/5 Al3Ta(s)", "times": "5/2", "reaction_energy_eV": {"rev-vdW-DF2": -0.61, "r²SCAN+rVV10": -0.75, "optB88-vdW": -0.59, "RPBE": -0.6}}]}, {"dose": "Al(CH3)3", "sum": "3 Al(CH3)3(g) + NH* → 3 Al* + 4 C2H4(g) + HCN(g) + 11/2 H2(g)", "steps": [{"step": "Al(CH3)3(g) → Al(CH3)3*", "times": "3", "rev-vdW-DF2": [-1.18, 0.0, 5.0, 4.9, 4.9], "r²SCAN+rVV10": [-1.39, 0.0, 5.0, 4.9, 4.9], "optB88-vdW": [-1.12, 0.0, 5.0, 4.9, 4.9], "RPBE": [-0.26, 0.0, 1.8, 1.5, 1.3]}, {"step": "Al(CH3)3* → Al(CH3)2* + CH3*", "times": "3", "rev-vdW-DF2": [0.18, 0.31, 9.4, 10.0, 10.4], "r²SCAN+rVV10": [0.34, 0.38, 8.7, 9.4, 9.8], "optB88-vdW": [0.12, 0.29, 9.6, 10.2, 10.5], "RPBE": [0.01, 0.27, 9.8, 10.3, 10.7], "bonds_at_the_saddle": "Al–C 3.39 Å", "log10_prefactor": 12.7}, {"step": "Al(CH3)2* → Al(CH3)* + CH3*", "times": "3", "note": "Its lowest proposed path had no saddle. Any further barrier is the height of a pose on that path over the lowest one.", "rev-vdW-DF2": [0.3, 0.3, 11.1, 11.7, 12.2], "r²SCAN+rVV10": [0.37, 0.37, 10.3, 11.1, 11.7], "optB88-vdW": [0.3, 0.3, 11.0, 11.7, 12.1], "RPBE": [0.17, 0.17, 12.4, 12.7, 12.9], "log10_prefactor": 14.3}, {"step": "Al(CH3)* → Al* + CH3*", "times": "3", "rev-vdW-DF2": [-0.06, 0.55, 6.1, 7.0, 7.7], "r²SCAN+rVV10": [0.07, 0.65, 5.0, 6.2, 7.0], "optB88-vdW": [-0.09, 0.56, 6.0, 7.0, 7.7], "RPBE": [-0.04, 0.62, 5.3, 6.4, 7.2], "bonds_at_the_saddle": "Al–C 2.16 Å", "log10_prefactor": 11.9}, {"step": "CH3* → CH2* + H*", "times": "9", "rev-vdW-DF2": [0.58, 1.52, -2.6, 0.0, 1.8], "r²SCAN+rVV10": [0.62, 1.48, -2.1, 0.3, 2.1], "optB88-vdW": [0.56, 1.65, -4.0, -1.2, 0.8], "RPBE": [0.72, 1.81, -5.6, -2.6, -0.4], "bonds_at_the_saddle": "C–H 1.67 Å", "log10_prefactor": 13.3}, {"step": "CH2* → CH* + H*", "times": "9", "rev-vdW-DF2": [0.64, 0.91, 4.9, 6.4, 7.4], "r²SCAN+rVV10": [0.69, 0.93, 4.8, 6.3, 7.4], "optB88-vdW": [0.64, 0.97, 4.3, 5.9, 7.0], "RPBE": [0.8, 1.09, 3.0, 4.8, 6.1], "bonds_at_the_saddle": "C–H 1.81 Å", "log10_prefactor": 14.4}, {"step": "2 CH* → C2H2*", "times": "4", "rev-vdW-DF2": [-0.13, 0.72, 5.7, 7.0, 7.9], "r²SCAN+rVV10": [-0.2, 0.7, 5.9, 7.2, 8.1], "optB88-vdW": [-0.04, 0.8, 4.8, 6.3, 7.3], "RPBE": [-0.25, 0.72, 5.7, 7.0, 8.0], "bonds_at_the_saddle": "C–C 2.04 Å", "log10_prefactor": 13.3}, {"step": "NH* → H* + N*", "rev-vdW-DF2": [0.96, 1.68, -2.8, 0.1, 2.1], "r²SCAN+rVV10": [1.1, 1.82, -4.3, -1.2, 1.0], "optB88-vdW": [0.91, 1.71, -3.0, -0.2, 1.9], "RPBE": [0.99, 1.71, -3.1, -0.2, 1.8], "bonds_at_the_saddle": "N–H 1.66 Å", "log10_prefactor": 14.9}, {"step": "C2H2* + H* → CH2CH*", "times": "4", "rev-vdW-DF2": [-0.57, 0.4, 8.8, 9.6, 10.1], "r²SCAN+rVV10": [-0.63, 0.39, 8.9, 9.6, 10.1], "optB88-vdW": [-0.59, 0.47, 8.1, 9.0, 9.6], "RPBE": [-0.79, 0.44, 8.3, 9.2, 9.7], "bonds_at_the_saddle": "C–H 1.62 Å", "log10_prefactor": 13.1}, {"step": "CH2CH* + H* → C2H4*", "times": "4", "rev-vdW-DF2": [0.43, 8.1, 8.9, 9.4], "r²SCAN+rVV10": [-0.49, 0.44, 8.0, 8.8, 9.3], "optB88-vdW": [-0.56, 0.48, 7.5, 8.4, 9.0], "RPBE": [-0.6, 6.9, 7.9, 8.6], "bonds_at_the_saddle": "C–H 1.53 Å", "log10_prefactor": 12.6}, {"step": "C2H4* → C2H4(g)", "times": "4", "rev-vdW-DF2": [0.63, 0.63, 10.1, 11.2, 11.9], "r²SCAN+rVV10": [0.6, 0.6, 10.4, 11.4, 12.1], "optB88-vdW": [0.68, 0.68, 9.6, 10.7, 11.5], "RPBE": [0.16, 0.16, 13.0, 13.1, 13.1], "log10_prefactor": 16.7}, {"step": "CH* + N* → HCN*", "rev-vdW-DF2": [0.46, 1.07, 2.0, 4.0, 5.3], "r²SCAN+rVV10": [0.45, 1.1, 1.6, 3.7, 5.1], "optB88-vdW": [0.59, 1.15, 1.1, 3.2, 4.7], "RPBE": [0.39, 1.04, 2.3, 4.2, 5.5], "bonds_at_the_saddle": "C–N 1.94 Å", "log10_prefactor": 13.3}, {"step": "HCN* → HCN(g)", "rev-vdW-DF2": [1.33, 1.33, 3.3, 5.7, 7.4], "r²SCAN+rVV10": [1.38, 1.38, 2.8, 5.3, 7.0], "optB88-vdW": [1.31, 1.31, 3.5, 5.9, 7.6], "RPBE": [0.58, 0.58, 11.3, 12.3, 13.0], "log10_prefactor": 17.4}, {"step": "2 H* → H2*", "times": "11/2", "values": "as above"}, {"step": "H2* → H2(g)", "times": "11/2", "values": "as above"}]}]}, "competing_reactions": {"fastest_steps_of_each_reactant_and_ligand": {"Ta((CH3)3CN)(N(CH3)2)3*": [{"step": "Ta((CH3)3CN)(N(CH3)2)3* → Ta((CH3)3CN)(N(CH3)2)2* + N(CH3)2*", "values": "as above"}, {"step": "Ta((CH3)3CN)(N(CH3)2)3* + H* → Ta((CH3)3CN)(N(CH3)2)2* + HN(CH3)2*", "rev-vdW-DF2": [-0.64, 1.13, 3.0, 5.0, 6.5], "r²SCAN+rVV10": [-0.68, 1.23, 1.9, 4.1, 5.7], "optB88-vdW": [-0.53, 1.23, 2.0, 4.2, 5.7], "RPBE": [-1.23, 0.98, 4.6, 6.3, 7.6], "bonds_at_the_saddle": "Ta–N 3.77 Å, N–H 1.53 Å", "log10_prefactor": 14.9}, {"step": "Ta((CH3)3CN)(N(CH3)2)3* → Ta((CH3)3CN)(CH3NCH2)(N(CH3)2)2* + H*", "rev-vdW-DF2": [0.06, 1.22, 0.9, 3.0, 4.4], "r²SCAN+rVV10": [0.1, 1.35, -0.5, 1.8, 3.4], "optB88-vdW": [0.06, 1.22, 1.0, 3.0, 4.5], "RPBE": [0.14, 1.3, 0.1, 2.2, 3.8], "bonds_at_the_saddle": "C–H 2.02 Å", "log10_prefactor": 13.7}, {"step": "Ta((CH3)3CN)(N(CH3)2)3* → Ta((CH3)3CN)(N(CH3)2)3(g)", "rev-vdW-DF2": [2.58, 2.58, -3.4, 1.2, 4.4], "r²SCAN+rVV10": [2.8, 2.8, -5.8, -0.8, 2.7], "optB88-vdW": [2.7, 2.7, -4.6, 0.2, 3.5], "RPBE": [-0.32, 0.0, 13.0, 13.1, 13.1], "log10_prefactor": 23.9}], "Al(CH3)3*": [{"step": "Al(CH3)3* → Al(CH3)2* + CH3*", "values": "as above"}, {"step": "Al(CH3)3* → Al(CH3)3(g)", "rev-vdW-DF2": [1.18, 1.18, 6.5, 8.5, 9.9], "r²SCAN+rVV10": [1.39, 1.39, 4.2, 6.6, 8.3], "optB88-vdW": [1.12, 1.12, 7.0, 9.0, 10.3], "RPBE": [0.26, 0.26, 13.0, 13.1, 13.1], "log10_prefactor": 18.8}], "(CH3)3CN*": [{"step": "(CH3)3CN* → CH3C(CH2)(CH3)N* + H*", "values": "as above"}], "N(CH3)2*": [{"step": "N(CH3)2* → CH3NCH2* + H*", "values": "as above"}], "CH3*": [{"step": "CH3* → CH2* + H*", "values": "as above"}, {"step": "CH3* → CH3(g)", "rev-vdW-DF2": [2.13, 2.13, -6.2, -2.5, 0.1], "r²SCAN+rVV10": [1.94, 1.94, -4.2, -0.8, 1.5], "optB88-vdW": [2.14, 2.14, -6.3, -2.6, 0.0], "RPBE": [1.8, 1.8, -2.7, 0.4, 2.6], "log10_prefactor": 16.2}]}, "the_precursor_alone": {"about": "One dose and purge of the precursor on the clean face at 400 °C, in rev-vdW-DF2's simulation.", "gases_given_off_less_taken_up_per_nm2": {"CH3NCH2(g)": 9.3, "H2(g)": 5.9, "Ta((CH3)3CN)(N(CH3)2)3(g)": -3.2, "CH3C(CH2)CH3(g)": 2.8, "HN(CH3)2(g)": 0.23, "HCN(g)": 0.13, "CH3(g)": 0.064}, "left_on_each_nm2": {"N*": 1.8, "NH*": 1.1, "(CH3)3CN*": 0.27, "Al*": 0.24, "CCC*": 0.077, "Ta(CH3C(CH2)(CH3)N)*": 0.066}, "one_of_its_routes": "1/5 Al3Ta(s) + Ta((CH3)3CN)(N(CH3)2)3(g) → 3/5 Ta2Al(s) + CH3C(CH2)CH3(g) + 3 CH3NCH2(g) + 2 H2(g) + N*", "steps": [{"step": "Ta((CH3)3CN)(N(CH3)2)3(g) → Ta((CH3)3CN)(N(CH3)2)3*", "values": "as above"}, {"step": "Ta((CH3)3CN)(N(CH3)2)3* → Ta((CH3)3CN)(N(CH3)2)2* + N(CH3)2*", "values": "as above"}, {"step": "Ta((CH3)3CN)(N(CH3)2)2* → Ta((CH3)3CN)(N(CH3)2)* + N(CH3)2*", "values": "as above"}, {"step": "Ta((CH3)3CN)(N(CH3)2)* → Ta(N(CH3)2)* + (CH3)3CN*", "values": "as above"}, {"step": "(CH3)3CN* → CH3C(CH2)(CH3)N* + H*", "values": "as above"}, {"step": "CH3C(CH2)(CH3)N* → CH3C(CH2)CH3* + N*", "values": "as above"}, {"step": "CH3C(CH2)CH3* → CH3C(CH2)CH3(g)", "values": "as above"}, {"step": "Ta(N(CH3)2)* → Ta* + N(CH3)2*", "values": "as above"}, {"step": "N(CH3)2* → CH3NCH2* + H*", "times": "3", "values": "as above"}, {"step": "CH3NCH2* → CH3NCH2(g)", "times": "3", "values": "as above"}, {"step": "2 H* → H2*", "times": "2", "values": "as above"}, {"step": "H2* → H2(g)", "times": "2", "values": "as above"}, {"step": "Ta* → Ta(s)", "values": "as above"}, {"step": "2/5 Al3Ta(s) → 1/5 Ta2Al(s) + Al*", "times": "1/2", "reaction_energy_eV": {"rev-vdW-DF2": 0.61, "r²SCAN+rVV10": 0.75, "optB88-vdW": 0.59}}, {"step": "2 Ta(s) + Al* → Ta2Al(s)", "times": "1/2", "values": "as above"}]}, "by_thermodynamics": {"about": "Each reactant's most favourable overall reaction by itself or with the film, whatever its rate, among the calculated solids and this network's gases, by rev-vdW-DF2's free energy at 300 °C.", "Ta((CH3)3CN)(N(CH3)2)3": {"reaction": "48/13 Al3Ta(s) + Ta((CH3)3CN)(N(CH3)2)3(g) → 23/13 Al4C3(s) + 4 AlN(s) + 61/13 TaC(s) + 27/2 H2(g)", "electronic energy, and free energy at 200, 300 and 400 °C with each gas at 1 bar, in eV": {"rev-vdW-DF2": [-10.73, -20.19, -21.51, -22.87], "r²SCAN+rVV10": [-10.82, -20.27, -21.6, -22.96], "optB88-vdW": [-12.37, -21.82, -23.14, -24.5], "RPBE": [-5.32, -14.77, -16.09, -17.45]}, "agreement": "The functionals agree on the sign at 300 °C, where they differ by up to 7.05 eV, or 34% of its mean size."}, "Al(CH3)3": {"reaction": "9/13 Al3Ta(s) + Al(CH3)3(g) → 10/13 Al4C3(s) + 9/13 TaC(s) + 9/2 H2(g)", "electronic energy, and free energy at 200, 300 and 400 °C with each gas at 1 bar, in eV": {"rev-vdW-DF2": [-0.05, -2.27, -2.56, -2.87], "r²SCAN+rVV10": [0.1, -2.12, -2.41, -2.71], "optB88-vdW": [-0.29, -2.51, -2.8, -3.1], "RPBE": [1.38, -0.84, -1.13, -1.44]}, "agreement": "The functionals agree on the sign at 300 °C, where they differ by up to 1.67 eV, or 75% of its mean size."}}, "decomposition_in_the_gas": {"method": "Single points in Gaussian bases in our DFT code, on PBE0-D3(BJ) structures, for the single steps that a search with the learned potential OrbMol-v2 found likeliest. Saddles have transition-state theory's rates, and bonds that break without one a ceiling, from rejoining at every collision. The rates are for 10 Pa of the vapour in 100 Pa of N2, and are forward ones alone, so less is lost where the products rejoin. Surfaces, chains and routes of several steps aren't counted, and can be far faster. Against 5 measured rates of silanes' and aluminium alkyls' eliminations at high pressure, the rates were off by a mean factor of 18.1 in ωB97M-V, 19.8 in PBE0-D3(BJ) and 86.0 in r²SCAN-D4. As free-energy barriers, in ωB97M-V, 8 differences between them of over 0.2 eV (0.68 on average) were 29% off, and 100% had the right sign. So ωB97M-V missed our pass mark (tenfold, with differences under 50% off and 85% right in sign). No transition metal's rate was checked, nor the slowing at low pressure. These rates aren't in the simulation.", "Ta((CH3)3CN)(N(CH3)2)3": {"fastest_at_400_°C": "Ta((CH3)3CN)(N(CH3)2)3 → Ta((CH3)3CN)(CH3NCH2)(N(CH3)2) + HN(CH3)2", "log10 of a ceiling on the calculated channels' forward rate per second at 200, 300 and 400 °C": {"ωB97M-V": [-7.6, -3.8, -0.8], "PBE0-D3(BJ)": [-8.4, -4.2, -0.8], "r²SCAN-D4": [-7.3, -3.5, -0.3], "ωB97M(2)": [-7.4, -3.7, -0.9]}}, "Al(CH3)3": {"fastest_at_400_°C": "Al(CH3)3 → Al(CH3)2 + CH3", "log10 of a ceiling on the calculated channels' forward rate per second at 200, 300 and 400 °C": {"ωB97M-V": [-21.6, -14.8, -9.9], "PBE0-D3(BJ)": [-18.9, -12.6, -8.1], "r²SCAN-D4": [-17.6, -11.4, -7.1], "ωB97M(2)": [-21.1, -14.3, -9.6], "CCSD(T)": [-20.3, -13.7, -9.0]}}}}, "simulated_growth": {"about": "Simulated every 25 °C. Growth is the metal's atoms a nm² in the last cycle, and counts from 0.15. It's unlimited, as in chemical vapour deposition, if it's over 30 or if a dose of the precursor by itself still deposits over a quarter as much after 200 to 1,900 s of it, on the shared steps, which lack any traps or routes that this cycle's add. That deposit may then still be changing, by tenfold or more. What one reactant deposits otherwise is named at about that share, and etching is a net loss of the metal. Such rates assume an endless supply of gas. Self-limited growth needn't be saturated, since the cycle may clear the residues that stop a reactant by itself. A window is where growth is self-limited, the metal's share of the deposit is within 9 at.% of the film's, the precursor doesn't go on depositing with its residues, and no foreign solid is named. One is named only if it's favoured at the end of every dose (in unlimited growth, of the precursor's), among the elements and the incomplete set of compounds, nearly all binary, that were calculated. The face also has to hold over one atom a nm² of each of its foreign elements, even if only in whole ligands, so a solid may be favoured within a window too. Of several, the one that gains most for each of its atoms is named, though another may be more stable. All four functionals put every checked deposition from a halide, a carbonyl or RuO4 too far uphill, by about half of its enthalpy's mean size, so a lack of growth, or etching, may be false even where they agree.", "doubt": "Any metal from the precursor by itself grows at this compound face's rates, though it would soon cover the face, so such growth may be false. The precursor's carbon has no sink in the model's main runs, so any that stays shuts the face, and limits the growth by assumption. A lack of deposition by the precursor alone, or a window's upper end, is therefore no sign that it's stable. In the other limit, if its carbon can also become graphite with no barrier, which may be too easy, the precursor alone first goes on depositing at 350 °C in rev-vdW-DF2. Only bare C atoms and chains become graphite, so any other fragments can jam the face, and delay that by over 100 K.", "rev-vdW-DF2": {"outcomes": {"50 °C": "no growth of Al3Ta, with solid AlN favoured", "75 to 225 °C": "no growth of Al3Ta, with solid TaC favoured", "250 °C": "no growth of Al3Ta, with solid TaC favoured; the co-reactant by itself, from the clean face, goes on depositing its own metal", "275 to 300 °C": "no growth of Al3Ta, with solid AlN favoured; the co-reactant by itself, from the clean face, goes on depositing its own metal", "325 °C": "no growth of Al3Ta, with solid C favoured", "350 °C": "no growth of Al3Ta, with solid C favoured; the co-reactant by itself, from the clean face, goes on depositing its own metal; the precursor by itself deposits more if its residues can form TaN", "375 to 500 °C": "the cycles deposit an excess of the co-reactant's metal, with solid C favoured; the co-reactant by itself, from the clean face, goes on depositing its own metal", "550 to 575 °C": "the cycles deposit an excess of the co-reactant's metal, with solid C favoured; the co-reactant by itself, from the clean face, goes on depositing its own metal", "600 to 650 °C": "the cycles deposit an excess of the co-reactant's metal, with solid C favoured; the co-reactant by itself, from the clean face, goes on depositing its own metal; the precursor by itself deposits more if its residues can form TaN"}, "°C": [100, 150, 200, 250, 300, 350, 400], "Ta in a cycle": [0, 0, 0, 0, 0, 0], "Al in a cycle": [0, 0, 0, 0.013, 0.36, 3.6], "Ta from the precursor alone, with no sink for its carbon": [0, 0, 0, 0, 0.028, 0.1, 0.086], "the same if its residues can form solids": [0, 0, 0, 0, 0.029, 0.021], "Ta from the precursor alone, if its residues can form solids, and its carbon graphite, with no barrier": [0, 0, 0, 0, 0.029, 3.1], "atoms from Al(CH3)3 alone, in one dose after a long exposure of the clean face": [0, 0, 0, 0.3, 2.4, 0.36, 3.6], "still_changing_in_the_last_cycle": "325 and 475 to 650 °C", "earlier_cycles_that_did_grow_where_the_last_doesn't,_if_ten_or_more": {"325 °C": 57, "350 °C": 29}, "C left in broken ligands by its first dose": [0, 0.01, 0.36, 0.022, 0.036], "at_350_°C_where_the_cycles_give_no_growth": {"left_on_each_nm2": {"Al*": 17, "CCC*": 5.3}, "most_limiting_step": "The face is still slowly filling with C, of which the doses remove less than they bring."}}, "r²SCAN+rVV10": {"outcomes": {"50 °C": "no growth of Al3Ta", "75 to 175 °C": "no growth of Al3Ta, with solid TaC favoured", "200 to 225 °C": "no growth of Al3Ta, with solid AlN favoured", "250 to 300 °C": "no growth of Al3Ta, with solid AlN favoured; the co-reactant by itself, from the clean face, goes on depositing its own metal", "325 to 350 °C": "the cycles deposit an excess of the co-reactant's metal, with solid AlN favoured; the co-reactant by itself, from the clean face, goes on depositing its own metal", "375 to 625 °C": "the cycles deposit an excess of the co-reactant's metal, with solid C favoured; the co-reactant by itself, from the clean face, goes on depositing its own metal", "650 °C": "the cycles deposit an excess of the co-reactant's metal, with solid C favoured; the co-reactant by itself, from the clean face, goes on depositing its own metal; the precursor by itself deposits more if its residues can form TaC"}, "°C": [100, 150, 200, 250, 300, 350, 400], "Ta in a cycle": [0, 0, 0, 0.011, 0.011, 0], "Al in a cycle": [0, 0, 0, 0.8, 9.1, 69], "Ta from the precursor alone, with no sink for its carbon": [0, 0, 0, 0, 0, 0.028, 0.018], "Ta from the precursor alone, if its residues can form solids, and its carbon graphite, with no barrier": [0, 0, 0, 0, 0], "atoms from Al(CH3)3 alone, in one dose after a long exposure of the clean face": [0, 0, 0, 2.5, 18, 69], "still_changing_in_the_last_cycle": "275, 350 and 450 to 650 °C", "C left in broken ligands by its first dose": [0, 0, 0.05, 0.028, 0.018], "at_300_°C_where_the_cycles_give_no_growth": {"left_on_each_nm2": {"Al*": 14, "(CH3)3CN*": 2.3, "NH*": 0.59, "N*": 0.37}, "most_limiting_step": "The face is still slowly filling with N, of which the doses remove less than they bring."}}, "optB88-vdW": {"outcomes": {"50 °C": "no growth of Al3Ta, with solid AlN favoured", "75 to 250 °C": "no growth of Al3Ta, with solid TaC favoured", "275 to 325 °C": "no growth of Al3Ta, with solid AlN favoured", "350 °C": "no growth of Al3Ta, with solid AlN favoured; the co-reactant by itself, from the clean face, goes on depositing its own metal", "375 °C": "no growth of Al3Ta, with solid C favoured; the co-reactant by itself, from the clean face, goes on depositing its own metal; the precursor by itself deposits more if its residues can form TaN", "400 °C": "the cycles deposit an excess of the co-reactant's metal, with solid C favoured; the co-reactant by itself, from the clean face, goes on depositing its own metal; the precursor by itself deposits more if its residues can form TaN", "425 to 500 °C": "the cycles deposit an excess of the co-reactant's metal, with solid C favoured; the co-reactant by itself, from the clean face, goes on depositing its own metal", "525 to 650 °C": "the cycles deposit an excess of the co-reactant's metal, with solid C favoured; the co-reactant by itself, from the clean face, goes on depositing its own metal; the precursor by itself deposits more if its residues can form TaN"}, "°C": [100, 150, 200, 250, 300, 350, 400], "Ta in a cycle": [0, 0, 0, 0, 0.015, 0.085, 0], "Al in a cycle": [0, 0, 0, 0.0055, 0.29, 2.8], "Ta from the precursor alone, with no sink for its carbon": [0, 0, 0, 0.007, 0.012, 0.028, 0.14], "the same if its residues can form solids": [0, 0, 0, 0.007, 0.014, 0.12, 0.36], "Ta from the precursor alone, if its residues can form solids, and its carbon graphite, with no barrier": [0, 0, 0, 0.007, 0.014, 0.14, 1.5], "atoms from Al(CH3)3 alone, in one dose after a long exposure of the clean face": [0, 0, 0, 0, 0.027, 0.28, 2.8], "still_changing_in_the_last_cycle": "350 and 500 to 650 °C", "earlier_cycles_that_did_grow_where_the_last_doesn't,_if_ten_or_more": {"350 °C": 58, "375 °C": 37}, "C left in broken ligands by its first dose": [0, 0.074, 0.24, 0.025, 0.085], "at_375_°C_where_the_cycles_give_no_growth": {"left_on_each_nm2": {"Al*": 17, "CCC*": 5.3}, "most_limiting_step": "None was confirmed. Making CH* + N* → HCN* ten times faster both ways raises the growth a few cycles later from 0.0011 to 0.0018, the most of 23 tried that pile up no residue, but that gain fades. Over the last 20 of 200 more cycles the mean growth is 3.8e-10 with that haste, and 1.3e-09 without. No other step was followed so long."}}, "RPBE": {"outcomes": {"50 to 275 °C": "no growth of Al3Ta", "300 to 325 °C": "no growth of Al3Ta; the co-reactant by itself, from the clean face, goes on depositing its own metal", "350 to 525 °C": "the cycles deposit an excess of the co-reactant's metal; the co-reactant by itself, from the clean face, goes on depositing its own metal", "550 to 650 °C": "the cycles deposit an excess of the co-reactant's metal, with solid C favoured; the co-reactant by itself, from the clean face, goes on depositing its own metal"}, "°C": [100, 150, 200, 250, 300, 350, 400], "Ta in a cycle": [0, 0, 0, 0, 0, 0, 0], "Al in a cycle": [0, 0, 0, 0, 0.27, 3.0, 10], "Ta from the precursor alone, with no sink for its carbon": [0, 0, 0, 0, 0, 0, 0], "Ta from the precursor alone, if its residues can form solids, and its carbon graphite, with no barrier": [0, 0, 0, 0, 0, 0, 0], "atoms from Al(CH3)3 alone, in one dose after a long exposure of the clean face": [0, 0, 0, 0, 0.27, 3.0, 10], "C left in broken ligands by its first dose": [0, 0, 0, 0, 0, 0, 0], "at_325_°C_where_the_cycles_give_no_growth": {"left_on_each_nm2": {"Al*": 15}}}}, "one_simulated_cycle": {"about": "Cycle 100 of rev-vdW-DF2's simulation at 400 °C, on each nm². Only the largest amounts are given.", "doses": [{"dose": "Ta((CH3)3CN)(N(CH3)2)3", "gases_given_off_less_taken_up": {}, "left_after_its_purge": {"Al*": 17, "CCC*": 5.4}, "change_in_solids": {}}, {"dose": "Al(CH3)3", "gases_given_off_less_taken_up": {"CH3(g)": 11, "Al(CH3)3(g)": -3.6}, "left_after_its_purge": {"Al*": 17, "CCC*": 5.4}, "change_in_solids": {"Al(s)": 3.6}}]}, "simulated_window_up_to_400_°C": {"rev-vdW-DF2": "none", "r²SCAN+rVV10": "none", "optB88-vdW": "none", "RPBE": "none", "agreement": "No functional has one.", "rev-vdW-DF2, if every adsorbate crowds every other": "none"}}